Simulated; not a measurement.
{"material": "amorphous SiO₂/largely crystalline HfO₂ with an oxide layer of 75% Dy and 25% Al", "family": "dipole layers between amorphous silica and largely crystalline hafnia", "design": {"dopant": "Dy", "codopant": "Al", "share": 25}, "added_cations_1e14_per_cm2": {"Al": 1.81, "Dy": 5.44}, "method": "Learned potentials made this structure. NEP89 quenched the two films, and PET-MAD relaxed them, and then, with every mass set to 25 u, melted the middle of the stack at 5000 K, held it at 3200 K for 4.5 ps, cooled it to 1400 K in 9 ps and then to 100 K, and relaxed it. r²SCAN in our DFT code at 500 eV (PAW, Γ point, dipole correction) then relaxed it for up to 12 steps, towards 0.12 eV/Å. Atoms tagged 0 stayed where the potentials put them, and those tagged 2 moved as one body. The undoped stacks' and crystalline oxides' values were calculated beforehand in our DFT code, with the same PAW files. A threshold shift is the vacuum step of a blank, which is the same stack with a layer of HfO₂, less this stack's. The learned potential is poor for open 4f shells, so it melted Y in place of Dy, and only the DFT relaxation tells the two apart. There Dy is trivalent, with its 4f electrons held in the core, so their levels are left out of the gap.", "check_against_measurements": "This method missed its check: for six elements, differences between mean shifts were 0.32 V off, where 0.25 was allowed and predicting no change gives 0.44. That supports a large change's direction, and not its size. The other quantities are unchecked. Measured with Al alone, in other stacks: +40 mV for each 10¹⁴/cm² (Suarez-Segovia et al., IEEE Electron Device Letters), and +0.12 V for 0.56 nm of its oxide (Zheng et al., IEEE Transactions on Electron Devices, 2022). Measured with Dy alone, in other stacks: about −0.25 V from a 1 nm cap, of which an unknown share reached the interface (Van Elshocht et al., Journal of Vacuum Science and Technology B 27, 209, 2009).", "limits": "There is no silicon channel, gate metal or fixed charge, and the layer was put at the interface by hand. The potentials have no explicit long-range electrostatics. PET-MAD's energies favour large dipoles more than r²SCAN's do, so it probably exaggerates differences between layers. The slab's free faces can set its gap. The melt's height is fixed by an assumed volume for each oxide, which the added thickness mostly repeats.", "note": "This is one small glass. Its step scatters from glass to glass by 0.6 to 1.2 V, depending on the layer, so only the mean of many is a prediction. A state's shares are as our DFT code divides it among the atoms, and another division would give other shares.", "caution": "Some of these results are doubtful; see the notes after them.", "zero_of_the_shifts": "The blank only adds HfO₂ to HfO₂, which should shift nothing, yet its vacuum step lies 0.26 ± 0.05 V from that of the stack with no layer, for an unknown cause. So the zero of these shifts is unsure by about that much, and those from the blank were mostly more negative than the measured ones.", "threshold_shift_of_all_cells_V": {"mean": -0.287, "standard_error": 0.082, "cells": 128, "mean_from_the_stack_with_no_layer": -0.023}, "r2SCAN": {"vacuum_step_hafnia_less_silica_eV": -0.541, "slab_gap_eV": 3.833, "highest_filled_state_shares": {"Si": 0.0, "O": 0.96, "Hf": 0.02, "Al": 0.02, "Dy": 0.0}, "lowest_empty_state_shares": {"Si": 0.25, "O": 0.65, "Hf": 0.01, "Al": 0.0, "Dy": 0.09}, "threshold_shift_V": -0.707, "largest_force_left_eV_per_angstrom": 0.962, "dopants": {"Al": {"effective_coordination_number": 4.02, "oxygen_bond_angstrom": 1.793, "share_of_its_oxygens_on_Si": 0.0, "share_of_its_oxygens_on_Hf": 0.71}, "Dy": {"effective_coordination_number": 4.76, "oxygen_bond_angstrom": 2.221, "share_of_its_oxygens_on_Si": 0.52, "share_of_its_oxygens_on_Hf": 0.48}}, "Si_O_Si_bridges": 41, "oxygens_on_one_Si": 14, "O_O_bonds": 0}, "structure_from_the_learned_potentials": {"cell_angstrom": [10.5, 10.5, 29.0], "elements": "Si O O O O O O Si O Si O O Si O Si Si O O O O O O O Si O Si Si Si O Si O O Si O Si O O O Si Si O O O O O O Si Si O O O O O O Si Si O O O O O Si Si O O O O Si O Si O Si Hf O O Hf O O Hf Hf Hf O O Hf O O Hf O O O O O O Hf Hf O O Hf O O O O O O O O Hf O O Hf O O Hf Hf O O Hf O O O O O O Hf O Hf O O O Hf O O O Hf Hf Hf Hf O O O O O Hf Hf Al O Al Dy Dy O Dy O O O O O Dy O O O Dy O Dy O", "tags": "11101010101011101001100101010110001111101001011000011100110100110100000121111222111222112121221211121112111222122122121122212111121221212121222211111111111111111111", "positions_angstrom": [[9.913, 3.273, 10.018], [1.873, 8.3, 9.276], [9.46, 0.512, 16.211], [4.388, 4.452, 6.105], [1.836, 6.418, 11.358], [7.135, 4.186, 6.038], [2.58, 3.871, 11.418], [8.097, 5.47, 6.414], [9.26, 8.181, 15.539], [2.338, 1.19, 5.85], [6.349, 1.314, 9.866], [5.652, 2.505, 7.483], [5.656, 7.359, 9.681], [6.876, 6.276, 10.045], [9.076, 1.936, 12.394], [0.326, 8.301, 8.475], [9.851, 8.483, 9.715], [5.387, 7.601, 8.083], [7.51, 8.94, 7.016], [5.584, 0.046, 12.196], [3.728, 6.732, 16.224], [2.685, 3.723, 7.818], [7.8, 0.941, 7.607], [2.775, 7.357, 15.028], [9.202, 10.196, 5.461], [6.106, 1.446, 11.484], [0.176, 9.542, 5.792], [6.448, 6.877, 14.195], [9.549, 5.746, 5.713], [3.272, 2.353, 11.357], [0.144, 4.547, 10.831], [5.148, 8.707, 5.821], [6.307, 1.23, 8.254], [0.181, 9.492, 7.407], [2.592, 7.04, 9.962], [9.673, 1.926, 10.864], [2.256, 5.599, 9.201], [5.853, 8.06, 13.187], [7.408, 5.025, 9.145], [5.132, 10.328, 6.077], [0.701, 2.846, 9.079], [1.743, 5.409, 5.877], [5.978, 4.854, 8.319], [5.551, 5.557, 14.133], [0.517, 6.892, 7.684], [3.18, 1.895, 9.783], [9.339, 7.125, 14.311], [0.481, 6.482, 6.11], [0.49, 7.967, 5.325], [2.345, 2.781, 5.392], [3.814, 0.568, 5.532], [6.064, 8.67, 10.504], [4.165, 7.035, 10.244], [1.536, 7.784, 16.076], [2.765, 4.144, 6.247], [6.256, 7.944, 6.752], [8.334, 3.834, 9.86], [7.945, 9.324, 12.15], [8.501, 5.274, 7.989], [4.865, 2.493, 11.696], [6.557, 0.323, 5.415], [7.849, 10.387, 6.345], [6.386, 9.078, 12.05], [3.255, 8.635, 14.229], [1.267, 0.123, 5.22], [9.76, 0.651, 13.096], [5.297, 0.058, 7.703], [2.272, 2.344, 8.563], [1.971, 1.234, 7.433], [5.749, 4.013, 6.929], [7.004, 6.656, 6.134], [1.71, 4.958, 10.567], [9.842, 2.266, 23.345], [1.556, 9.532, 18.03], [7.97, 6.641, 13.609], [0.314, 4.721, 16.592], [1.574, 5.674, 17.997], [3.444, 4.014, 23.771], [2.002, 7.513, 22.25], [4.592, 5.763, 23.337], [5.712, 5.654, 19.67], [9.82, 0.731, 19.319], [3.919, 6.057, 18.847], [9.84, 5.765, 23.353], [5.842, 5.764, 21.753], [5.884, 0.513, 23.719], [0.201, 6.043, 19.687], [1.871, 3.918, 20.183], [8.692, 7.516, 23.78], [6.752, 7.361, 15.717], [8.696, 0.522, 23.779], [2.444, 6.031, 14.134], [8.693, 4.014, 23.775], [4.591, 9.26, 23.343], [7.97, 7.512, 17.264], [0.592, 9.258, 21.768], [6.903, 9.02, 17.986], [0.504, 2.36, 19.597], [6.472, 7.497, 20.141], [0.635, 4.016, 23.718], [4.178, 1.892, 15.081], [4.277, 3.777, 16.916], [4.636, 3.739, 19.643], [3.12, 9.262, 21.956], [7.061, 0.399, 20.083], [5.678, 1.083, 17.648], [0.295, 9.468, 16.339], [8.371, 2.266, 21.956], [0.636, 0.515, 23.718], [7.257, 7.515, 22.246], [9.63, 7.594, 20.069], [3.444, 7.513, 23.77], [9.843, 9.264, 23.355], [2.773, 7.499, 17.952], [8.37, 9.267, 21.969], [3.116, 5.764, 21.954], [5.778, 2.056, 19.577], [0.598, 2.264, 21.762], [9.273, 3.524, 16.662], [9.795, 4.064, 19.662], [0.59, 5.768, 21.766], [3.122, 2.262, 21.961], [5.885, 4.02, 23.718], [8.253, 4.234, 18.353], [3.444, 0.511, 23.774], [0.183, 9.329, 19.626], [7.477, 2.461, 18.411], [1.326, 3.8, 15.035], [1.409, 0.238, 15.18], [7.258, 0.516, 22.251], [1.692, 7.557, 19.88], [8.369, 5.766, 21.965], [5.884, 7.51, 23.714], [5.744, 9.345, 19.626], [7.255, 4.016, 22.246], [3.006, 4.073, 18.493], [4.591, 2.263, 23.35], [3.963, 9.02, 18.608], [5.845, 2.27, 21.767], [6.944, 5.794, 18.038], [0.634, 7.516, 23.728], [5.845, 9.259, 21.761], [2.006, 4.013, 22.245], [2.007, 0.512, 22.247], [3.077, 0.161, 18.958], [1.14, 3.161, 17.815], [4.417, 1.958, 16.803], [10.479, 1.908, 14.969], [0.641, 5.067, 13.285], [10.355, 7.529, 13.119], [8.057, 0.452, 17.87], [3.191, 1.698, 18.069], [4.498, 0.497, 20.042], [7.443, 1.942, 12.239], [2.52, 1.368, 12.331], [10.012, 5.778, 14.967], [3.935, 4.505, 14.939], [9.519, 8.955, 17.923], [9.514, 5.99, 17.809], [9.672, 3.202, 13.223], [3.283, 0.256, 14.028], [1.734, 0.518, 20.119], [9.922, 9.22, 11.767], [7.085, 4.174, 20.15]]}, "structure_after_r2SCAN": {"cell_angstrom": [10.5, 10.5, 29.0], "elements": "Si O O O O O O Si O Si O O Si O Si Si O O O O O O O Si O Si Si Si O Si O O Si O Si O O O Si Si O O O O O O Si Si O O O O O O Si Si O O O O O Si Si O O O O Si O Si O Si Hf O O Hf O O Hf Hf Hf O O Hf O O Hf O O O O O O Hf Hf O O Hf O O O O O O O O Hf O O Hf O O Hf Hf O O Hf O O O O O O Hf O Hf O O O Hf O O O Hf Hf Hf Hf O O O O O Hf Hf Al O Al Dy Dy O Dy O O O O O Dy O O O Dy O Dy O", "tags": "11101010101011101001100101010110001111101001011000011100110100110100000121111222111222112121221211121112111222122122121122212111121221212121222211111111111111111111", "positions_angstrom": [[9.906, 3.296, 10.005], [1.882, 8.295, 9.245], [9.229, 0.688, 16.174], [4.388, 4.452, 6.105], [1.804, 6.452, 11.362], [7.135, 4.186, 6.038], [2.549, 3.882, 11.442], [8.097, 5.47, 6.414], [8.986, 8.302, 15.489], [2.338, 1.19, 5.85], [6.334, 1.343, 9.852], [5.652, 2.505, 7.483], [5.629, 7.375, 9.682], [6.866, 6.313, 10.03], [8.987, 2.008, 12.34], [0.326, 8.301, 8.475], [9.861, 8.485, 9.716], [5.387, 7.601, 8.083], [7.51, 8.94, 7.016], [5.534, 0.11, 12.149], [3.483, 7.052, 16.302], [2.685, 3.723, 7.818], [7.8, 0.941, 7.607], [2.567, 7.506, 15.016], [9.202, 10.196, 5.461], [6.043, 1.499, 11.46], [0.176, 9.542, 5.792], [6.186, 6.998, 14.218], [9.549, 5.746, 5.713], [3.225, 2.363, 11.372], [0.117, 4.566, 10.83], [5.148, 8.707, 5.821], [6.307, 1.23, 8.254], [0.181, 9.492, 7.407], [2.574, 7.038, 9.958], [9.632, 1.949, 10.83], [2.221, 5.589, 9.223], [5.65, 8.127, 13.123], [7.402, 5.049, 9.153], [5.132, 10.328, 6.077], [0.694, 2.865, 9.067], [1.743, 5.409, 5.877], [5.978, 4.854, 8.319], [5.302, 5.673, 14.211], [0.517, 6.892, 7.684], [3.138, 1.886, 9.8], [9.11, 7.203, 14.306], [0.481, 6.482, 6.11], [0.49, 7.967, 5.325], [2.345, 2.781, 5.392], [3.814, 0.568, 5.532], [5.973, 8.723, 10.465], [4.149, 6.992, 10.231], [1.247, 7.952, 15.934], [2.765, 4.144, 6.247], [6.256, 7.944, 6.752], [8.328, 3.87, 9.863], [7.843, 9.304, 12.139], [8.501, 5.274, 7.989], [4.814, 2.552, 11.658], [6.557, 0.323, 5.415], [7.849, 10.387, 6.345], [6.275, 9.128, 12.02], [3.096, 8.75, 14.187], [1.267, 0.123, 5.22], [9.615, 0.716, 13.065], [5.297, 0.058, 7.703], [2.272, 2.344, 8.563], [1.971, 1.234, 7.433], [5.749, 4.013, 6.929], [7.004, 6.656, 6.134], [1.685, 4.972, 10.604], [9.548, 2.507, 23.321], [1.17, 9.495, 18.009], [7.715, 6.717, 13.68], [0.107, 4.854, 16.594], [1.265, 5.969, 17.991], [3.15, 4.256, 23.748], [1.708, 7.755, 22.226], [4.299, 6.004, 23.314], [5.461, 5.923, 19.65], [9.594, 0.892, 19.311], [3.643, 6.364, 18.918], [9.547, 6.006, 23.33], [5.548, 6.005, 21.729], [5.59, 0.754, 23.695], [-0.101, 6.288, 19.69], [1.609, 4.147, 20.173], [8.399, 7.758, 23.756], [6.451, 7.602, 15.706], [8.402, 0.763, 23.756], [2.261, 6.136, 14.173], [8.4, 4.255, 23.751], [4.297, 9.502, 23.32], [7.642, 7.75, 17.27], [0.298, 9.5, 21.744], [6.531, 9.305, 17.926], [0.204, 2.573, 19.587], [6.268, 7.738, 20.101], [0.342, 4.258, 23.694], [4.064, 2.234, 14.879], [3.644, 3.892, 16.881], [4.403, 3.975, 19.502], [2.826, 9.503, 21.932], [6.789, 0.602, 20.06], [5.57, 1.826, 17.537], [-0.009, 9.576, 16.294], [8.078, 2.508, 21.932], [0.342, 0.756, 23.694], [6.964, 7.757, 22.222], [9.287, 7.813, 20.025], [3.15, 7.754, 23.746], [9.549, 9.506, 23.331], [2.45, 7.758, 17.926], [8.077, 9.509, 21.945], [2.822, 6.005, 21.931], [5.715, 2.388, 19.531], [0.305, 2.506, 21.738], [9.067, 3.688, 16.678], [9.552, 4.331, 19.634], [0.296, 6.009, 21.742], [2.829, 2.504, 21.937], [5.591, 4.261, 23.694], [8.024, 4.471, 18.319], [3.151, 0.753, 23.75], [-0.13, 9.506, 19.614], [7.59, 2.618, 18.659], [1.083, 3.928, 15.019], [1.104, 0.284, 15.05], [6.965, 0.758, 22.228], [1.375, 7.754, 19.956], [8.076, 6.008, 21.941], [5.59, 7.751, 23.69], [5.464, 9.587, 19.621], [6.962, 4.258, 22.222], [2.736, 4.511, 18.55], [4.297, 2.505, 23.327], [3.64, 9.155, 18.777], [5.551, 2.511, 21.744], [6.654, 6.012, 18.001], [0.341, 7.757, 23.704], [5.551, 9.501, 21.737], [1.712, 4.254, 22.222], [1.714, 0.754, 22.223], [2.841, 0.326, 18.815], [1.016, 3.323, 17.875], [4.094, 2.13, 16.655], [10.305, 2.02, 14.937], [0.451, 5.208, 13.286], [10.124, 7.528, 13.075], [7.834, 0.666, 17.823], [2.834, 1.031, 17.198], [4.284, 0.888, 19.734], [7.365, 2.039, 12.193], [2.459, 1.375, 12.332], [9.798, 5.876, 14.97], [3.677, 4.47, 14.819], [9.138, 9.176, 17.88], [9.234, 6.19, 17.754], [9.56, 3.294, 13.146], [3.06, 0.388, 14.171], [1.552, 0.798, 20.011], [9.827, 9.27, 11.778], [6.793, 4.412, 20.101]]}, "notes_on_the_results": {"known_limit": "Where our DFT code holds a lanthanide's 4f shell in the core, it uses pslibrary's PAW files with an added f projector. That projector was set by agreement with VASP, so a repeat in VASP isn't wholly independent. "}, "run_times": ["melt and quench of 2 cells with the learned potential PET-MAD, 64 runs (164 atoms): 2,226 to 5,604 s each on 4 vCPUs (AMD EPYC, Intel Xeon).", "r²SCAN relaxation in our DFT code, 128 runs (164 atoms): 126 to 999 s each on 16 vCPUs (AMD EPYC, Intel Xeon).", "HSE06 single point in our DFT code, 4 runs (164 atoms): 630 to 1,630 s each on 16 vCPUs (AMD EPYC, Intel Xeon)."]}